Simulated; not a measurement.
{"formula": "RbKCo2Se4", "space_group": "C2", "property": "band gap", "method": {"name": "HSE06, without phonons or spin–orbit coupling", "program": "dft", "known_error": "In our tests HSE06 left no gap in two magnets that are measured to have one of about 1 eV or more."}, "notes": ["The calculation keeps the crystal's symmetry, so it could miss a gap that needs orbitals or charges to order, or atoms to pair.", "The remaining notes are on the crystal's structure and ground state.", "Without a U, r²SCAN+rVV10 can turn an insulating sulfide or selenide with moments into a metal, as r²SCAN did GaV₄S₈ in our tests, though most such metals had no gap in HSE06 either.", "r²SCAN+rVV10 can give a metal moments that are too large, or that the real one lacks, and can choose the wrong order."], "caution": "The crystal's structure or ground state is in some doubt; see the notes after the results.", "values": {"band_gap_eV": 0.0}, "structure": {"cell": {"a": 7.214, "b": 11.596, "c": 5.606, "beta": 113.22}, "sites": [["Rb", "2a", 0, 0, 0], ["K", "2b", 0, 0.7247, 0.5], ["Co", "2a", 0, 0.3611, 0], ["Co", "2b", 0, 0.3553, 0.5], ["Se", "4c", 0.1918, 0.4725, 0.3501], ["Se", "4c", 0.2, 0.2473, 0.8558]], "relaxed_in": "r²SCAN+rVV10", "starting_structure": "a calculated one from the Open Quantum Materials Database"}, "ground_state": {"method": "r²SCAN+rVV10", "program": "dft", "energy_above_hull_meV_per_atom": 48, "band_gap_eV": 0.0, "magnetic_order": "antiferromagnetic", "kind_of_order_is_decided_in_this_method": false}, "notes_on_the_results": {"notes": ["The remaining notes are on the crystal's structure and ground state.", "The magnetic order is undecided, since the lowest states are too close to rank with confidence."]}, "run_times": {"this_property": ["HSE06 single point with band energies, 2 runs (16 atoms, 40 k-points, bands at 7 k-points, spin-polarised): 5.6 to 6.4 min each on 32 vCPUs (Intel Xeon).", "PBEsol+U single point, 2 runs (16 atoms, 8 k-points, spin-polarised): 14 to 21 s each on 4 vCPUs (Intel Xeon).", "PBEsol+U search for the lowest filling of the orbitals (16 atoms, 8 k-points, spin-polarised, light settings): 2.8 min on 4 vCPUs (Intel Xeon).", "Together these used 6.6 vCPU-hours."]}}